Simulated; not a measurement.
{"formula": "C18H24Au2Cl2N8P2", "space_group": "P-1", "property": "electric field gradients and quadrupole couplings", "method": {"name": "r²SCAN+rVV10", "program": "dft", "known_error": "These runs use's own PAW data, which differ from the ground state's."}, "notes": ["The gradients are for atoms at rest. Vzz is the tensor's principal value of largest size. A coupling is the size of eQVzz/h, for the isotope's tabulated quadrupole moment Q (Stone, IAEA, INDC(NDS)-0833, 2021). A site's number counts its element's sites in the structure's order.", "Spin–orbit coupling is left out, which can move the gradients at and beside Au. In our tests it moved some heavy elements' by next to nothing, and Bi's in Bi₂Se₃ by over half.", "Our tests had no ²H, and no ¹⁴N in a molecule. Where water or a CH₃, NH₃ or NH₄ group turns, a measured coupling is an average, and can be far smaller.", "The remaining notes are on the crystal's structure and ground state.", "In a crystal of molecules, the gap in r²SCAN+rVV10 was typically 35 to 45% narrower than by G₀W₀ in our tests."], "caution": "Some of these results are doubtful; see the notes after them.", "values": {"sites": {"Au": {"Vzz_1e21_V_per_m2": -59.5, "asymmetry": 0.08, "Vzz_axis": "along its bonds to Cl and P", "isotope": "197Au", "quadrupole_coupling_size_MHz": 787, "highest_NQR_line_MHz": 394}, "C1": {"Vzz_1e21_V_per_m2": 1.82, "asymmetry": 0.66}, "C2": {"Vzz_1e21_V_per_m2": 3.91, "asymmetry": 0.22}, "C3": {"Vzz_1e21_V_per_m2": 1.36, "asymmetry": 0.8}, "C4": {"Vzz_1e21_V_per_m2": -2.61, "asymmetry": 0.26}, "C5": {"Vzz_1e21_V_per_m2": 1.33, "asymmetry": 0.63}, "C6": {"Vzz_1e21_V_per_m2": -2.55, "asymmetry": 0.27}, "C7": {"Vzz_1e21_V_per_m2": 3.74, "asymmetry": 0.07}, "C8": {"Vzz_1e21_V_per_m2": -2.03, "asymmetry": 0.53}, "C9": {"Vzz_1e21_V_per_m2": -2.07, "asymmetry": 0.56}, "P": {"Vzz_1e21_V_per_m2": -5.74, "asymmetry": 0.45}, "N1": {"Vzz_1e21_V_per_m2": -4.64, "asymmetry": 0.11, "isotope": "14N", "quadrupole_coupling_size_MHz": 2.29, "highest_NQR_line_MHz": 1.78}, "N2": {"Vzz_1e21_V_per_m2": -8.37, "asymmetry": 0.03, "isotope": "14N", "quadrupole_coupling_size_MHz": 4.14, "highest_NQR_line_MHz": 3.14}, "N3": {"Vzz_1e21_V_per_m2": -8.41, "asymmetry": 0.04, "isotope": "14N", "quadrupole_coupling_size_MHz": 4.16, "highest_NQR_line_MHz": 3.16}, "N4": {"Vzz_1e21_V_per_m2": -4.59, "asymmetry": 0.11, "isotope": "14N", "quadrupole_coupling_size_MHz": 2.27, "highest_NQR_line_MHz": 1.76}, "H1": {"Vzz_1e21_V_per_m2": 2.56, "asymmetry": 0.05, "isotope": "2H", "quadrupole_coupling_size_MHz": 0.177, "highest_NQR_line_MHz": 0.135}, "H2": {"Vzz_1e21_V_per_m2": 2.6, "asymmetry": 0.08, "isotope": "2H", "quadrupole_coupling_size_MHz": 0.18, "highest_NQR_line_MHz": 0.139}, "H3": {"Vzz_1e21_V_per_m2": 2.58, "asymmetry": 0.09, "isotope": "2H", "quadrupole_coupling_size_MHz": 0.178, "highest_NQR_line_MHz": 0.138}, "H4": {"Vzz_1e21_V_per_m2": 2.4, "asymmetry": 0.07, "isotope": "2H", "quadrupole_coupling_size_MHz": 0.166, "highest_NQR_line_MHz": 0.128}, "H5": {"Vzz_1e21_V_per_m2": 2.55, "asymmetry": 0.04, "isotope": "2H", "quadrupole_coupling_size_MHz": 0.176, "highest_NQR_line_MHz": 0.134}, "H6": {"Vzz_1e21_V_per_m2": 2.79, "asymmetry": 0.09, "isotope": "2H", "quadrupole_coupling_size_MHz": 0.193, "highest_NQR_line_MHz": 0.149}, "H7": {"Vzz_1e21_V_per_m2": 2.78, "asymmetry": 0.1, "isotope": "2H", "quadrupole_coupling_size_MHz": 0.192, "highest_NQR_line_MHz": 0.149}, "H8": {"Vzz_1e21_V_per_m2": 2.58, "asymmetry": 0.09, "isotope": "2H", "quadrupole_coupling_size_MHz": 0.179, "highest_NQR_line_MHz": 0.138}, "H9": {"Vzz_1e21_V_per_m2": 2.58, "asymmetry": 0.06, "isotope": "2H", "quadrupole_coupling_size_MHz": 0.179, "highest_NQR_line_MHz": 0.137}, "H10": {"Vzz_1e21_V_per_m2": 2.76, "asymmetry": 0.09, "isotope": "2H", "quadrupole_coupling_size_MHz": 0.191, "highest_NQR_line_MHz": 0.147}, "H11": {"Vzz_1e21_V_per_m2": 2.78, "asymmetry": 0.09, "isotope": "2H", "quadrupole_coupling_size_MHz": 0.192, "highest_NQR_line_MHz": 0.148}, "H12": {"Vzz_1e21_V_per_m2": 2.59, "asymmetry": 0.08, "isotope": "2H", "quadrupole_coupling_size_MHz": 0.179, "highest_NQR_line_MHz": 0.138}, "Cl": {"Vzz_1e21_V_per_m2": 15.4, "asymmetry": 0.03, "isotope": "35Cl", "quadrupole_coupling_size_MHz": 30.5, "highest_NQR_line_MHz": 15.3}}}, "structure": {"cell": {"a": 7.582, "b": 9.167, "c": 9.78, "alpha": 107.05, "beta": 104.81, "gamma": 98.67}, "sites": [["Au", "2i", 0.1091, 0.4822, 0.1775], ["C", "2i", 0.0219, 0.9212, 0.998], ["C", "2i", 0.0434, 0.7923, 0.6338], ["C", "2i", 0.2574, 0.2083, 0.2992], ["C", "2i", 0.2638, 0.1736, 0.5127], ["C", "2i", 0.3554, 0.2287, 0.0423], ["C", "2i", 0.3848, 0.7149, 0.0106], ["C", "2i", 0.4047, 0.5239, 0.7745], ["C", "2i", 0.4354, 0.1736, 0.4896], ["C", "2i", 0.4984, 0.1471, 0.8827], ["P", "2i", 0.1725, 0.246, 0.1266], ["N", "2i", 0.1517, 0.1978, 0.3918], ["N", "2i", 0.3366, 0.1133, 0.9162], ["N", "2i", 0.4305, 0.1951, 0.3563], ["N", "2i", 0.477, 0.6633, 0.9097], ["H", "2i", 0.0529, 0.908, 0.1083], ["H", "2i", 0.0615, 0.6903, 0.6673], ["H", "2i", 0.0754, 0.7768, 0.5289], ["H", "2i", 0.1384, 0.8988, 0.7221], ["H", "2i", 0.143, 0.9069, 0.959], ["H", "2i", 0.2123, 0.16, 0.6025], ["H", "2i", 0.2465, 0.6499, 0.997], ["H", "2i", 0.2789, 0.453, 0.7788], ["H", "2i", 0.3725, 0.558, 0.6746], ["H", "2i", 0.4768, 0.9308, 0.2135], ["H", "2i", 0.4386, 0.84, 0.4387], ["H", "2i", 0.5095, 0.4545, 0.7696], ["Cl", "2i", 0.057, 0.7306, 0.2531]], "relaxed_in": "r²SCAN+rVV10", "starting_structure": "a measured one from the Crystallography Open Database"}, "ground_state": {"method": "r²SCAN+rVV10", "program": "dft", "energy_above_hull_meV_per_atom": 250, "magnetic_order": "none"}, "notes_on_the_results": {"notes": ["By Löwdin's projections in the DFT code, Au's d orbitals hold 9.65 electrons, and dxy + dx²−y² − (dxz + dyz)/2 − dz² is +0.27, with z along the axis of Vzz. These counts move charge from anions to cations, so they compare only between sites with like neighbours, and to about 0.03 electron. A positive imbalance makes Vzz more positive, but uneven p orbitals, which aren't counted, often outweigh it.", "The gradient at Au is less sure than the known error says. Those of linear gold(I) were 11 to 38% too small, and those of square-planar gold(III) up to 1.9 mm/s off, most of all where the measured one is near zero.", "Where the asymmetry is near 1, Vzz's sign and axis say little."]}, "run_times": {"this_property": ["r²SCAN+rVV10 single point with electric field gradients (56 atoms, 80 k-points): 1.8 min on 4 vCPUs (Intel Xeon).", "r²SCAN+rVV10 single point (56 atoms, 80 k-points): 81 s on 16 vCPUs (Intel Xeon).", "Together these used 29 vCPU-minutes."]}}